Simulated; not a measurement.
{"formula": "Rb2PaU3O12", "space_group": "R-3m", "property": "electric field gradients and quadrupole couplings", "method": {"name": "r²SCAN", "program": "dft", "known_error": "In our tests on 74 crystals, none a known magnet or with a U, 83 quadrupole couplings lay typically 10% from the measured ones, but small ones can be far off, and in four salts with nearly degenerate d orbitals Fe's Mössbauer splittings were mostly 1.6 to 3 times too large."}, "notes": ["The gradients are for atoms at rest. Vzz is the tensor's principal value of largest size. A coupling is the size of eQVzz/h, for the isotope's tabulated quadrupole moment Q (Stone, IAEA, INDC(NDS)-0833, 2021). A site's number counts its element's sites in the structure's order.", "Spin–orbit coupling is left out, which can move the gradients at and beside Pa and U. In our tests it moved some heavy elements' by next to nothing, and Bi's in Bi₂Se₃ by over half.", "The gradients are those of the magnetic state, whose order, uneven filling of the orbitals or slight distortion can give a site a gradient or an asymmetry that the structure's symmetry forbids. Where it makes a site's atoms differ, the largest is given. An NQR line leaves out the hyperfine field of that order, which would split it.", "The remaining notes are on the crystal's structure and ground state.", "Few compounds of Pa have been made, so a missing competing phase is likelier than usual.", "r²SCAN can give a metal moments that are too large, or that the real one lacks, and can choose the wrong order."], "caution": "Some of these results are doubtful; see the notes after them.", "values": {"sites": {"Rb": {"Vzz_1e21_V_per_m2": -0.24, "asymmetry": 0.0, "Vzz_axis": "along c", "isotope": "87Rb", "quadrupole_coupling_size_MHz": 0.788, "highest_NQR_line_MHz": 0.394}, "Pa": {"Vzz_1e21_V_per_m2": null}, "U": {"Vzz_1e21_V_per_m2": null}, "O1": {"Vzz_1e21_V_per_m2": 1.96, "asymmetry": 0.72, "isotope": "17O", "quadrupole_coupling_size_MHz": 1.22, "highest_NQR_line_MHz": 0.337}, "O2": {"Vzz_1e21_V_per_m2": 1.38, "asymmetry": 0.7, "isotope": "17O", "quadrupole_coupling_size_MHz": 0.856, "highest_NQR_line_MHz": 0.238}}}, "structure": {"cell": {"a": 7.925, "c": 19.374}, "sites": [["Rb", "6c", 0, 0, 0.3728], ["Pa", "3a", 0, 0, 0], ["U", "9d", 0.5, 0, 0.5], ["O", "18h", 0.127, 0.873, 0.1869], ["O", "18h", 0.1311, 0.8689, 0.9374]], "relaxed_in": "r²SCAN", "starting_structure": "a calculated one from the Alexandria database"}, "ground_state": {"method": "r²SCAN", "program": "dft", "energy_above_hull_meV_per_atom": 55, "magnetic_order": "ferromagnetic", "kind_of_order_is_decided_in_this_method": false}, "notes_on_the_results": {"notes": ["In 10²¹ V/m², Vzz comes out as +11.4 (asymmetry 0.00) at Pa and +10.0 (asymmetry 0.10) at U. That isn't given as a value, since the f shell may be partly filled, and this calculation can't be relied on for which of its orbitals are filled.", "At O1 and O2, a coarser mesh of k-points may change the gradient by up to a quarter, or by 0.04 × 10²¹ V/m² where it is small.", "The remaining notes are on the crystal's structure and ground state.", "The magnetic order is undecided, since the lowest states are too close to rank with confidence.", "The ground state's Fermi level lies less than 0.1 eV above a gap of about 1.9 eV, with 1 electron between them for every 18 atoms, and about 0.1 eV below a gap of about 0.7 eV, with 2 holes between them for every 18 atoms. r²SCAN puts the filled 5f levels of protactinium and uranium too high and the empty ones too low, which can close a gap, and then makes its magnetic order unreliable. Such salts are usually insulators, so the real crystal may well have a gap."]}, "run_times": {"this_property": ["r²SCAN single point with electric field gradients, 2 runs (18 atoms, spin-polarised): 68 s (7×7×7 k-mesh) and 2.1 min (8×8×8 k-mesh) on 16 vCPUs (Intel Xeon)."]}}